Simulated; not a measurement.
{"formula": "Zr2OS3", "space_group": "C2/m", "property": "effective masses", "method": {"name": "r²SCAN without spin–orbit coupling or phonons, as the bare bands' conductivity masses, averaged over each edge's carriers at 300 K", "program": "The DFT code and BoltzTraP2 26.3.1", "known_error": "In our tests against HSE06 with spin–orbit coupling, r²SCAN's mean masses were 8% off for the electrons of 12 semiconductors and 13% off for the holes of nine, which were mostly too light."}, "notes": ["A carrier's mass is the harmonic mean over directions.", "The distance to the next band is the least at one k-point, among the states within 0.1 eV of the edge.", "Coordinates of k are in the reciprocal axes of the conventional cell.", "The remaining notes are on the crystal's structure and ground state.", "The gap in r²SCAN is typically 20 to 30% too narrow, by our tests."], "values": {"electron_mass_mₑ": 2.1, "electron_masses_by_direction_mₑ": {"at 5° from the normal to the bc plane": 1.8, "along b": 2.0, "at 5° from c": 2.6}, "electron_density_of_states_mass_mₑ": 3.2, "effective_density_of_conduction_states_at_300_K_per_cm3": 1.4e+20, "conduction_bottom_at": "near k = (1, 0.22, −0.48)", "distance_to_the_next_conduction_band_eV": 0.11, "hole_mass_mₑ": 0.7, "hole_masses_by_direction_mₑ": {"at 9° from the normal to the bc plane": 0.43, "along b": 0.58, "at 9° from c": 3.9}, "hole_density_of_states_mass_mₑ": 0.89, "effective_density_of_valence_states_at_300_K_per_cm3": 2.1e+19, "valence_top_at": "Γ", "distance_to_the_next_valence_band_eV": 0.75}, "structure": {"cell": {"a": 14.37, "b": 3.705, "c": 9.599, "beta": 117.14}, "sites": [["Zr", "4i", 0.0967, 0, 0.4405], ["Zr", "4i", 0.3541, 0, 0.188], ["O", "4i", 0.0698, 0, 0.6446], ["S", "4i", 0.1559, 0, 1.0009], ["S", "4i", 0.2749, 0, 0.3806], ["S", "4i", 0.4512, 0, 0.7602]], "relaxed_in": "r²SCAN", "starting_structure": "a calculated one from the Alexandria database"}, "ground_state": {"method": "r²SCAN", "program": "dft", "energy_above_hull_meV_per_atom": 81, "magnetic_order": "none"}, "run_times": {"this_property": ["r²SCAN single point with band energies, 2 runs (12 atoms, 48 k-points): 8 s (bands at 1 k-point) and 17 s (bands at 69 k-points) on 4 vCPUs (AMD EPYC).", "r²SCAN single point with band energies, 4 runs (12 atoms, 48 k-points): from 9 s (bands at 257 k-points) to 14 s (bands at 320 k-points) on 16 vCPUs (AMD EPYC), summing to 43 s.", "BoltzTraP2, band interpolation and Boltzmann transport (12 atoms, 4 bands, 574 irreducible k-points): 7 s on 4 vCPUs (AMD EPYC).", "Together these used 14 vCPU-minutes."]}}